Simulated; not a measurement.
{"formula": "RaHgBr4", "space_group": "I4_1/amd", "property": "electric field gradients and quadrupole couplings", "method": {"name": "r²SCAN+rVV10", "program": "dft", "known_error": "These runs use's own PAW data, which differ from the ground state's."}, "notes": ["The gradients are for atoms at rest. Vzz is the tensor's principal value of largest size. A coupling is the size of eQVzz/h, for the isotope's tabulated quadrupole moment Q (Stone, IAEA, INDC(NDS)-0833, 2021).", "Spin–orbit coupling is left out, which can move the gradients at and beside Hg. In our tests it moved some heavy elements' by next to nothing, and Bi's in Bi₂Se₃ by over half.", "We haven't compared a gradient at Ra and Hg with measurement, so the known error doesn't cover it.", "The remaining notes are on the crystal's structure and ground state.", "Nearly all the compounds of Ra from which the hull is built are copies of like elements' compounds, so a missing competing phase is likelier than usual.", "The gap of a halide in r²SCAN+rVV10 is typically 25 to 35% too narrow, by our tests.", "With spin–orbit coupling a gap in r²SCAN+rVV10 is usually too narrow, so it needn't be nearer the real one than the gap without."], "values": {"sites": {"Ra": {"Vzz_1e21_V_per_m2": -3.34, "asymmetry": 0.0}, "Hg": {"Vzz_1e21_V_per_m2": -10.7, "asymmetry": 0.0, "Vzz_axis": "along c", "isotope": "201Hg", "quadrupole_coupling_size_MHz": 101, "highest_NQR_line_MHz": 50.3}, "Br": {"Vzz_1e21_V_per_m2": 28.4, "asymmetry": 0.29, "isotope": "79Br", "quadrupole_coupling_size_MHz": 212, "highest_NQR_line_MHz": 108}}}, "structure": {"origin_choice": 2, "cell": {"a": 10.473, "c": 9.225}, "sites": [["Ra", "4a", 0, 0.75, 0.125], ["Hg", "4b", 0, 0.25, 0.375], ["Br", "16h", 0, 0.0649, 0.1819]], "relaxed_in": "r²SCAN+rVV10", "starting_structure": "a guess, made by putting other elements into a known structure and scaling its cell"}, "ground_state": {"method": "r²SCAN+rVV10", "program": "dft", "energy_above_hull_meV_per_atom": 94, "magnetic_order": "none"}, "run_times": {"this_property": ["r²SCAN+rVV10 single point with electric field gradients (12 atoms, 72 k-points): 25 s on 4 vCPUs (Intel Xeon)."]}}